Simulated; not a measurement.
{"formula": "PtP2S6", "space_group": "C2", "property": "Seebeck coefficient against doping and temperature", "of": {"carriers": "electrons"}, "method": {"name": "Boltzmann equation at a constant relaxation time, on HSE06's bands with spin–orbit coupling, as our own script fitted them to its levels and r²SCAN's", "program": "The DFT code and BoltzTraP2 26.3.1", "known_error": "In our only tests with gaps over 1 eV in r²SCAN, on three oxides and TiCoSb, whose gaps reach 2.2 eV, it fell short of all 14 measured coefficients, typically by a third."}, "notes": ["BoltzTraP2 interpolated the bands from 389 k-points that symmetry leaves distinct, and misses further points near the edges by about 1 meV.", "Each mass is that of one parabolic band with as many electrons and the same conductivity or Seebeck coefficient.", "The values without an axis are for grains of all orientations side by side. In so low a symmetry the axes are the conductivity's principal ones, which are found anew at each doping and temperature.", "While one sign of carrier conducts, the coefficient depends on how the relaxation time changes with energy, and not on its length. The second set of values has scattering in proportion to the density of states, which in doped crystals missed measurements by more, nearly always falling short, and sometimes had the wrong sign.", "The highest power factor is sought among the dopings of 10¹⁷ to 10²¹ per cm³ that give the coefficient the carriers' own sign, and leave the Fermi level within 0.5 eV of the gap.", "Doping only moves the Fermi level in the static crystal's bands, which is crude at 10²¹ per cm³. Phonon drag and polarons are left out, and whether the crystal can be so doped or so heated isn't calculated.", "The remaining notes are on the crystal's structure and ground state.", "The gap in r²SCAN+rVV10 is typically 20 to 30% too narrow, by our tests."], "caution": "Some of these results are doubtful; see the notes after them.", "structure": {"cell": {"a": 5.784, "b": 10.016, "c": 6.705, "beta": 106.22}, "sites": [["Pt", "2a", 0, 0, 0], ["P", "4c", 0.0548, 0.6667, 0.1679], ["S", "4c", 0.2378, 0.8411, 0.2447], ["S", "4c", 0.2372, 0.1596, 0.2427], ["S", "4c", 0.2398, -0.0002, 0.7568]], "relaxed_in": "r²SCAN+rVV10", "starting_structure": "a calculated one from the Alexandria database"}, "values": {"net_doping_per_cm3": [1e+18, 1e+19, 1e+20, 1e+21], "seebeck_coefficient_microvolt_per_K": {"300 K": [-588, -395, -232, -103], "600 K": [-727, -529, -335, -154], "900 K": [-771, -573, -375, -181]}, "seebeck_coefficient_with_scattering_by_density_of_states_microvolt_per_K": {"300 K": [-439, -244, -78, -36], "600 K": [-593, -396, -207, -77], "900 K": [-677, -479, -285, -119]}, "seebeck_coefficient_by_axis_microvolt_per_K": {"best conducting": {"300 K": [-565, -372, -212, -95], "600 K": [-712, -514, -321, -145], "900 K": [-762, -564, -366, -188]}, "second": {"300 K": [-606, -413, -245, -107], "600 K": [-738, -540, -345, -162], "900 K": [-780, -581, -383, -175]}, "third": {"300 K": [-606, -412, -246, -109], "600 K": [-734, -536, -341, -155], "900 K": [-772, -573, -375, -178]}}, "conductivity_over_relaxation_time_1e18_per_ohm_m_s": {"300 K": [0.024, 0.24, 2.1, 16], "600 K": [0.016, 0.16, 1.5, 13], "900 K": [0.012, 0.12, 1.2, 11]}, "conductivity_over_relaxation_time_by_axis_1e18_per_ohm_m_s": {"best conducting": {"300 K": [0.031, 0.31, 2.6, 17], "600 K": [0.018, 0.18, 1.7, 14], "900 K": [0.013, 0.13, 1.3, 11]}, "second": {"300 K": [0.021, 0.21, 1.9, 16], "600 K": [0.015, 0.15, 1.5, 13], "900 K": [0.012, 0.12, 1.2, 11]}, "third": {"300 K": [0.02, 0.2, 1.9, 15], "600 K": [0.015, 0.15, 1.4, 13], "900 K": [0.011, 0.11, 1.1, 10]}}, "undoped_seebeck_coefficient_microvolt_per_K": {"900 K": -116}, "undoped_seebeck_coefficient_with_scattering_by_density_of_states_microvolt_per_K": {"900 K": 129}, "undoped_seebeck_coefficient_by_axis_microvolt_per_K": {"best conducting": {"900 K": 80}, "second": {"900 K": -82}, "third": {"900 K": -482}}, "undoped_conductivity_over_relaxation_time_1e18_per_ohm_m_s": {"900 K": 8.8e-05}, "undoped_conductivity_over_relaxation_time_by_axis_1e18_per_ohm_m_s": {"best conducting": {"900 K": 0.0001}, "second": {"900 K": 9.5e-05}, "third": {"900 K": 6.5e-05}}, "undoped_carriers_of_each_sign_per_cm3": {"900 K": 3900000000000000.0}, "fermi_level_above_the_conduction_band_bottom_eV": {"300 K": [-0.09, -0.03, 0.03, 0.13], "600 K": [-0.29, -0.17, -0.04, 0.1], "900 K": [-0.5, -0.32, -0.14, 0.05]}, "conductivity_mass_in_electron_masses": {"300 K": [1.2, 1.2, 1.3, 1.8], "600 K": [1.8, 1.8, 1.8, 2.1], "900 K": [2.3, 2.3, 2.3, 2.6]}, "seebeck_mass_in_electron_masses": {"300 K": [2.1, 2.2, 2.7, 3.7], "600 K": [3.1, 3.1, 3.1, 3.2], "900 K": [2.9, 2.9, 2.9, 2.7]}, "highest_power_factor_over_relaxation_time_1e10_W_per_m_K2_s": {"300 K": 18, "600 K": 32, "900 K": 35}, "doping_at_that_power_factor_per_cm3": {"300 K": 6e+20, "600 K": 8e+20, "900 K": 9e+20}, "seebeck_coefficient_at_that_power_factor_microvolt_per_K": {"300 K": -129, "600 K": -174, "900 K": -187}, "gap_of_these_bands_eV": 1.85}, "ground_state": {"method": "r²SCAN+rVV10", "program": "dft", "energy_above_hull_meV_per_atom": 8, "magnetic_order": "none"}, "notes_on_the_results": {"notes": ["The bands are r²SCAN's, corrected by a fit to HSE06's own levels at 56 k-points. Near the edges the fit misses a point that is left out of it by about 6 meV, on average.", "The bands have a gap of 1.85 eV, against a gap of 1.22 eV in r²SCAN with spin–orbit coupling.", "Within 0.3 eV of their bottom, the conduction bands have minima at a point near k = (0.36, 0, −0.25) (2 valleys, in one spin–orbit branch), at a point near k = (0.11, 0.69, 0.45) (2 valleys, in one spin–orbit branch, 0.06 eV higher), at a point near k = (0.35, 0.01, −0.25) (2 valleys, in one spin–orbit branch, 0.06 eV higher) and at a point near k = (0, 0.69, 0.5) (2 valleys, in one spin–orbit branch, 0.08 eV higher). Here k is in the reciprocal axes of the conventional cell. Valleys with a barrier of under 15 meV between them count as one. Where the coupling parts the spins, a valley that is named for a point may lie beside it.", "The undoped values hang on the gap, and the coefficient above all on the assumption that electrons and holes have the same relaxation time. At 900 K the two sets disagree even in its sign, so the bands alone don't settle it. At 900 K they hold only for a perfect crystal, since a real one's defects can outnumber so few carriers. At 900 K the coefficient can be tens of μV/K off, since the sums count no state over 18 kT from the Fermi level. At 300 and 600 K the gap is too wide for the sums to give them."]}, "run_times": {"this_property": ["r²SCAN single point, 2 runs (9 atoms): 7 s (48 k-points) and 19 s (192 k-points) on 4 vCPUs (AMD EPYC).", "r²SCAN single point with band energies, 3 runs (9 atoms, 48 k-points): from 9 s (bands at 10 k-points) to 23 s (bands at 120 k-points) on 4 vCPUs (AMD EPYC), summing to 44 s.", "r²SCAN+SOC single point with band energies, 7 runs (9 atoms, 48 k-points): from 7 s (bands at 10 k-points) to 32 s (bands at 148 k-points) on 16 vCPUs, summing to 2.1 min.", "Gaussian-process model of a hybrid's correction to the bands, 3 runs: 3 to 4 s each on 4 vCPUs (AMD EPYC), summing to 11 s.", "HSE06+SOC single point with band energies, 2 runs (9 atoms, 36 k-points, light settings): 72 s (bands at 18 k-points) and 2.1 min (bands at 23 k-points) on 16 vCPUs (AMD EPYC).", "BoltzTraP2, band interpolation and Boltzmann transport (9 atoms, 14 bands, 389 irreducible k-points): 11 s on 4 vCPUs (AMD EPYC).", "BoltzTraP2, band interpolation and search for valleys (9 atoms, 14 bands, 389 irreducible k-points): 5 s on 4 vCPUs (AMD EPYC).", "Together these used 93 vCPU-minutes."]}}